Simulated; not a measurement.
{"formula": "SrAg2Au3", "space_group": "Cmcm", "property": "Mössbauer parameters", "of": {"nucleus": "197Au"}, "method": {"name": "r²SCAN", "program": "dft", "known_error": "Those of linear gold(I) were 11 to 38% too small, and those of square-planar gold(III) up to 1.9 mm/s off, most of all where the measured one is near zero."}, "notes": ["Spin–orbit coupling is left out, which can move the gradients at and beside Au. In our tests it moved some heavy elements' by next to nothing, and Bi's in Bi₂Se₃ by over half.", "The line was fitted to shifts from −1.47 to +2.45 mm/s, so one outside that range may be further off."], "values": {"sites": {"Au1": {"isomer_shift_mm_per_s": null, "quadrupole_splitting_mm_per_s": -1.51, "Vzz_1e21_V_per_m2": -13.0, "asymmetry": 0.8, "Vzz_axis": "along a"}, "Au2": {"isomer_shift_mm_per_s": null, "quadrupole_splitting_mm_per_s": -2.39, "Vzz_1e21_V_per_m2": -20.6, "asymmetry": 0.77, "Vzz_axis": "at 30° to its shortest bond (to Ag)"}}}, "structure": {"cell": {"a": 10.438, "b": 9.533, "c": 5.468}, "sites": [["Sr", "4c", 0, 0.2162, 0.25], ["Ag", "8e", 0.2639, 0, 0], ["Au", "4c", 0, 0.5588, 0.25], ["Au", "8g", 0.1885, 0.7627, 0.25]], "relaxed_in": "r²SCAN", "starting_structure": "a calculated one from the Alexandria database"}, "ground_state": {"method": "r²SCAN", "program": "dft", "energy_above_hull_meV_per_atom": 70, "magnetic_order": "none"}, "notes_on_the_results": {"notes": ["The parameters are for atoms at rest. Velocities are for the γ ray of 77.3 keV. The splitting has the sign of eQVzz, for the ground level's tabulated quadrupole moment Q of +547 mb (Stone, IAEA, INDC(NDS)-0833, 2021). A site's number counts its element's sites in the structure's order.", "At Au1 the isomer shift comes out as +2.89 mm/s.", "At Au2 the isomer shift comes out as +3.51 mm/s.", "By Löwdin's projections in the DFT code, Au1's d orbitals hold 9.78 electrons, and dxy + dx²−y² − (dxz + dyz)/2 − dz² is +0.01, with z along the axis of Vzz; Au2's d orbitals hold 9.78 electrons, and dxy + dx²−y² − (dxz + dyz)/2 − dz² is +0.02, with z along the axis of Vzz. These counts move charge from anions to cations, so they compare only between sites with like neighbours, and to about 0.03 electron. A positive imbalance makes Vzz more positive, but uneven p orbitals, which aren't counted, often outweigh it.", "The isomer shift is against a source in Pt, from the density at the nucleus by a straight line that is fitted to the measured shifts of 12 sites. It misses those by nearly a fifth of their range, so the shift isn't given as a value."]}, "run_times": {"this_property": ["r²SCAN single point with electric field gradients (12 atoms, 686 k-points): 1.9 min on 4 vCPUs (Intel Xeon).", "r²SCAN single point with electric field gradients on a coarser k-mesh as a check (12 atoms, 336 k-points): 98 s on 4 vCPUs (Intel Xeon).", "r²SCAN single point (12 atoms, 336 k-points): 21 s on 16 vCPUs (Intel Xeon).", "Together these used 20 vCPU-minutes."]}}